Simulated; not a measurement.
{"formula": "Ba4GeP4", "space_group": "P-43n", "property": "infrared spectrum", "method": {"name": "r²SCAN+rVV10, from the harmonic vibrations at Γ and the Born charges, with the response to a field in r²SCAN", "program": "dft", "known_error": "In our tests of r²SCAN on 200 measured infrared and Raman lines of 41 crystals, half of the frequencies were within 1.6% and nine in ten within 7%, soft ones worst, but no intensity was compared with a measurement."}, "notes": ["By symmetry, the optical modes are 8A1 + 17E, seen in Raman spectra alone; 27T2, seen in both Raman and infrared spectra; and 9A2 + 27T1, seen in neither.", "Only a few kinds of bond are examined in naming a mode's motion, so it may also stretch others.", "The lines are at their harmonic, transverse frequencies. Stability away from Γ wasn't calculated. Intensities are areas, averaged over directions and for a mole of the formula as it's written. A relative one has the largest as 100, and is null where symmetry forbids the line. Only the main shares of the kinetic energy are given.", "The remaining notes are on the crystal's structure and ground state.", "The gap in r²SCAN+rVV10 is typically 20 to 30% too narrow, by our tests."], "structure": {"cell": {"a": 13.096}, "sites": [["Ba", "8e", 0.1451, 0.1451, 0.1451], ["Ba", "24i", 0.0949, 0.3549, 0.8675], ["Ge", "2a", 0, 0, 0], ["Ge", "6c", 0.25, 0.5, 0], ["P", "8e", 0.3956, 0.3956, 0.3956], ["P", "24i", 0.1035, 0.3489, 0.6119]], "relaxed_in": "r²SCAN+rVV10", "starting_structure": "a calculated one from the Materials Project"}, "values": {"infrared_active_lines": 27, "strongest_line_cm-1": 132, "its_intensity_km_per_mol": 1703, "total_intensity_km_per_mol": 4799, "highest_polar_longitudinal_frequency_cm-1": 334, "lines": [{"frequency_cm-1": 40, "symmetry": "T2", "relative_intensity": 0, "raman_active": true, "kinetic_energy": "Ba 74%, P 16%"}, {"frequency_cm-1": 41, "symmetry": "T1", "relative_intensity": null, "raman_active": false, "kinetic_energy": "Ba 73%, P 17%"}, {"frequency_cm-1": 50, "symmetry": "T1", "relative_intensity": null, "raman_active": false, "kinetic_energy": "Ba 88%"}, {"frequency_cm-1": 51, "symmetry": "T2", "relative_intensity": 0, "raman_active": true, "kinetic_energy": "Ba 86%"}, {"frequency_cm-1": 62, "symmetry": "E", "relative_intensity": null, "raman_active": true, "kinetic_energy": "Ba 98%"}, {"frequency_cm-1": 62, "symmetry": "T2", "relative_intensity": 0, "raman_active": true, "kinetic_energy": "Ba 84%"}, {"frequency_cm-1": 62, "symmetry": "T1", "relative_intensity": null, "raman_active": false, "kinetic_energy": "Ba 95%"}, {"frequency_cm-1": 63, "symmetry": "T2", "relative_intensity": 0, "raman_active": true, "kinetic_energy": "Ba 96%"}, {"frequency_cm-1": 63, "symmetry": "T1", "relative_intensity": null, "raman_active": false, "kinetic_energy": "Ba 94%"}, {"frequency_cm-1": 64, "symmetry": "T2", "relative_intensity": 0, "raman_active": true, "kinetic_energy": "Ba 95%"}, {"frequency_cm-1": 65, "symmetry": "E", "relative_intensity": null, "raman_active": true, "kinetic_energy": "Ba 90%"}, {"frequency_cm-1": 65, "symmetry": "T1", "relative_intensity": null, "raman_active": false, "kinetic_energy": "Ba 96%"}, {"frequency_cm-1": 67, "symmetry": "E", "relative_intensity": null, "raman_active": true, "kinetic_energy": "Ba 99%"}, {"frequency_cm-1": 67, "symmetry": "T2", "relative_intensity": 0, "raman_active": true, "kinetic_energy": "Ba 88%"}, {"frequency_cm-1": 68, "symmetry": "T1", "relative_intensity": null, "raman_active": false, "kinetic_energy": "Ba 96%"}, {"frequency_cm-1": 70, "symmetry": "A2", "relative_intensity": null, "raman_active": false, "kinetic_energy": "Ba 94%"}, {"frequency_cm-1": 70, "symmetry": "T2", "relative_intensity": 0, "raman_active": true, "kinetic_energy": "Ba 89%"}, {"frequency_cm-1": 72, "symmetry": "T1", "relative_intensity": null, "raman_active": false, "kinetic_energy": "Ba 87%"}, {"frequency_cm-1": 73, "symmetry": "A1", "relative_intensity": null, "raman_active": true, "kinetic_energy": "Ba 94%"}, {"frequency_cm-1": 73, "symmetry": "T1", "relative_intensity": null, "raman_active": false, "kinetic_energy": "Ba 87%"}, {"frequency_cm-1": 75, "symmetry": "T2", "relative_intensity": 0, "raman_active": true, "kinetic_energy": "Ba 87%"}, {"frequency_cm-1": 80, "symmetry": "E", "relative_intensity": null, "raman_active": true, "kinetic_energy": "Ba 94%"}, {"frequency_cm-1": 80, "symmetry": "A2", "relative_intensity": null, "raman_active": false, "kinetic_energy": "Ba 88%"}, {"frequency_cm-1": 83, "symmetry": "T2", "relative_intensity": 2, "raman_active": true, "kinetic_energy": "Ba 88%"}, {"frequency_cm-1": 84, "symmetry": "T1", "relative_intensity": null, "raman_active": false, "kinetic_energy": "Ba 89%"}, {"frequency_cm-1": 84, "symmetry": "A1", "relative_intensity": null, "raman_active": true, "kinetic_energy": "Ba 96%"}, {"frequency_cm-1": 86, "symmetry": "E", "relative_intensity": null, "raman_active": true, "kinetic_energy": "Ba 95%"}, {"frequency_cm-1": 87, "symmetry": "T1", "relative_intensity": null, "raman_active": false, "kinetic_energy": "Ba 92%"}, {"frequency_cm-1": 90, "symmetry": "T2", "relative_intensity": 0, "raman_active": true, "kinetic_energy": "Ba 92%"}, {"frequency_cm-1": 91, "symmetry": "E", "relative_intensity": null, "raman_active": true, "kinetic_energy": "Ba 96%"}, {"frequency_cm-1": 93, "symmetry": "T2", "relative_intensity": 1, "raman_active": true, "kinetic_energy": "Ba 94%"}, {"frequency_cm-1": 94, "symmetry": "T1", "relative_intensity": null, "raman_active": false, "kinetic_energy": "Ba 89%"}, {"frequency_cm-1": 95, "symmetry": "A2", "relative_intensity": null, "raman_active": false, "kinetic_energy": "Ba 96%"}, {"frequency_cm-1": 97, "symmetry": "A1", "relative_intensity": null, "raman_active": true, "kinetic_energy": "Ba 98%"}, {"frequency_cm-1": 98, "symmetry": "E", "relative_intensity": null, "raman_active": true, "kinetic_energy": "Ba 98%"}, {"frequency_cm-1": 103, "symmetry": "E", "relative_intensity": null, "raman_active": true, "kinetic_energy": "Ba 97%"}, {"frequency_cm-1": 108, "symmetry": "A2", "relative_intensity": null, "raman_active": false, "kinetic_energy": "Ba 90%"}, {"frequency_cm-1": 112, "symmetry": "A1", "relative_intensity": null, "raman_active": true, "kinetic_energy": "Ba 98%"}, {"frequency_cm-1": 113, "symmetry": "T1", "relative_intensity": null, "raman_active": false, "kinetic_energy": "Ba 92%"}, {"frequency_cm-1": 132, "symmetry": "T2", "relative_intensity": 100, "raman_active": true, "kinetic_energy": "P 43%, Ba 32%, Ge 25%", "motion": "shifts GeP₄ groups"}, {"frequency_cm-1": 133, "symmetry": "T1", "relative_intensity": null, "raman_active": false, "kinetic_energy": "P 87%", "motion": "turns GeP₄ groups"}, {"frequency_cm-1": 136, "symmetry": "T2", "relative_intensity": 1, "raman_active": true, "kinetic_energy": "P 65%, Ba 22%"}, {"frequency_cm-1": 137, "symmetry": "T1", "relative_intensity": null, "raman_active": false, "kinetic_energy": "P 57%, Ba 29%"}, {"frequency_cm-1": 140, "symmetry": "T1", "relative_intensity": null, "raman_active": false, "kinetic_energy": "P 46%, Ge 31%, Ba 23%", "motion": "shifts GeP₄ groups"}, {"frequency_cm-1": 141, "symmetry": "T2", "relative_intensity": 0, "raman_active": true, "kinetic_energy": "P 44%, Ge 34%, Ba 23%", "motion": "shifts GeP₄ groups"}, {"frequency_cm-1": 142, "symmetry": "E", "relative_intensity": null, "raman_active": true, "kinetic_energy": "P 94%", "motion": "turns GeP₄ groups"}, {"frequency_cm-1": 143, "symmetry": "T2", "relative_intensity": 14, "raman_active": true, "kinetic_energy": "P 38%, Ge 32%, Ba 29%", "motion": "shifts GeP₄ groups"}, {"frequency_cm-1": 143, "symmetry": "T1", "relative_intensity": null, "raman_active": false, "kinetic_energy": "P 60%, Ge 23%, Ba 17%"}, {"frequency_cm-1": 144, "symmetry": "A1", "relative_intensity": null, "raman_active": true, "kinetic_energy": "P 89%", "motion": "turns GeP₄ groups"}, {"frequency_cm-1": 144, "symmetry": "T2", "relative_intensity": 0, "raman_active": true, "kinetic_energy": "P 64%, Ge 20%, Ba 16%"}, {"frequency_cm-1": 144, "symmetry": "T1", "relative_intensity": null, "raman_active": false, "kinetic_energy": "P 66%, Ge 23%", "motion": "turns GeP₄ groups"}, {"frequency_cm-1": 146, "symmetry": "T2", "relative_intensity": 4, "raman_active": true, "kinetic_energy": "P 83%", "motion": "turns GeP₄ groups"}, {"frequency_cm-1": 146, "symmetry": "T1", "relative_intensity": null, "raman_active": false, "kinetic_energy": "P 70%, Ge 17%", "motion": "turns GeP₄ groups"}, {"frequency_cm-1": 147, "symmetry": "T2", "relative_intensity": 4, "raman_active": true, "kinetic_energy": "P 87%", "motion": "turns GeP₄ groups"}, {"frequency_cm-1": 151, "symmetry": "T1", "relative_intensity": null, "raman_active": false, "kinetic_energy": "P 88%", "motion": "turns GeP₄ groups"}, {"frequency_cm-1": 152, "symmetry": "E", "relative_intensity": null, "raman_active": true, "kinetic_energy": "Ge 50%, P 33%, Ba 18%", "motion": "shifts GeP₄ groups"}, {"frequency_cm-1": 156, "symmetry": "A2", "relative_intensity": null, "raman_active": false, "kinetic_energy": "Ge 37%, P 35%, Ba 28%", "motion": "shifts GeP₄ groups"}, {"frequency_cm-1": 178, "symmetry": "T1", "relative_intensity": null, "raman_active": false, "kinetic_energy": "P 97%", "motion": "bends GeP₄ groups"}, {"frequency_cm-1": 189, "symmetry": "E", "relative_intensity": null, "raman_active": true, "kinetic_energy": "P 98%", "motion": "bends GeP₄ groups"}, {"frequency_cm-1": 189, "symmetry": "A1", "relative_intensity": null, "raman_active": true, "kinetic_energy": "P 98%", "motion": "bends GeP₄ groups"}, {"frequency_cm-1": 190, "symmetry": "E", "relative_intensity": null, "raman_active": true, "kinetic_energy": "P 98%", "motion": "bends GeP₄ groups"}, {"frequency_cm-1": 191, "symmetry": "T2", "relative_intensity": 0, "raman_active": true, "kinetic_energy": "P 90%", "motion": "bends GeP₄ groups"}, {"frequency_cm-1": 191, "symmetry": "E", "relative_intensity": null, "raman_active": true, "kinetic_energy": "P 97%", "motion": "bends GeP₄ groups"}, {"frequency_cm-1": 197, "symmetry": "T2", "relative_intensity": 1, "raman_active": true, "kinetic_energy": "P 76%, Ge 23%", "motion": "bends GeP₄ groups"}, {"frequency_cm-1": 199, "symmetry": "A2", "relative_intensity": null, "raman_active": false, "kinetic_energy": "P 92%", "motion": "bends GeP₄ groups"}, {"frequency_cm-1": 200, "symmetry": "T2", "relative_intensity": 52, "raman_active": true, "kinetic_energy": "P 69%, Ge 30%", "motion": "bends GeP₄ groups"}, {"frequency_cm-1": 200, "symmetry": "E", "relative_intensity": null, "raman_active": true, "kinetic_energy": "P 98%", "motion": "bends GeP₄ groups"}, {"frequency_cm-1": 203, "symmetry": "T1", "relative_intensity": null, "raman_active": false, "kinetic_energy": "P 70%, Ge 26%", "motion": "bends GeP₄ groups"}, {"frequency_cm-1": 209, "symmetry": "T1", "relative_intensity": null, "raman_active": false, "kinetic_energy": "P 80%, Ge 18%", "motion": "bends GeP₄ groups"}, {"frequency_cm-1": 210, "symmetry": "T2", "relative_intensity": 4, "raman_active": true, "kinetic_energy": "P 78%, Ge 20%", "motion": "bends GeP₄ groups"}, {"frequency_cm-1": 215, "symmetry": "T2", "relative_intensity": 0, "raman_active": true, "kinetic_energy": "P 85%", "motion": "bends GeP₄ groups"}, {"frequency_cm-1": 217, "symmetry": "E", "relative_intensity": null, "raman_active": true, "kinetic_energy": "P 91%", "motion": "bends GeP₄ groups"}, {"frequency_cm-1": 218, "symmetry": "T1", "relative_intensity": null, "raman_active": false, "kinetic_energy": "P 89%", "motion": "bends GeP₄ groups"}, {"frequency_cm-1": 222, "symmetry": "A2", "relative_intensity": null, "raman_active": false, "kinetic_energy": "P 91%", "motion": "bends GeP₄ groups"}, {"frequency_cm-1": 299, "symmetry": "T2", "relative_intensity": 26, "raman_active": true, "kinetic_energy": "P 73%, Ge 26%", "motion": "stretches Ge–P antisymmetrically"}, {"frequency_cm-1": 301, "symmetry": "T2", "relative_intensity": 32, "raman_active": true, "kinetic_energy": "P 71%, Ge 28%", "motion": "stretches Ge–P antisymmetrically"}, {"frequency_cm-1": 304, "symmetry": "T1", "relative_intensity": null, "raman_active": false, "kinetic_energy": "P 75%, Ge 25%", "motion": "stretches Ge–P antisymmetrically"}, {"frequency_cm-1": 304, "symmetry": "A2", "relative_intensity": null, "raman_active": false, "kinetic_energy": "P 74%, Ge 25%", "motion": "stretches Ge–P antisymmetrically"}, {"frequency_cm-1": 306, "symmetry": "E", "relative_intensity": null, "raman_active": true, "kinetic_energy": "P 72%, Ge 27%", "motion": "stretches Ge–P antisymmetrically"}, {"frequency_cm-1": 307, "symmetry": "T1", "relative_intensity": null, "raman_active": false, "kinetic_energy": "P 76%, Ge 24%", "motion": "stretches Ge–P antisymmetrically"}, {"frequency_cm-1": 308, "symmetry": "T2", "relative_intensity": 1, "raman_active": true, "kinetic_energy": "P 74%, Ge 25%", "motion": "stretches Ge–P antisymmetrically"}, {"frequency_cm-1": 312, "symmetry": "A1", "relative_intensity": null, "raman_active": true, "kinetic_energy": "P 100%", "motion": "stretches Ge–P symmetrically"}, {"frequency_cm-1": 315, "symmetry": "T2", "relative_intensity": 33, "raman_active": true, "kinetic_energy": "P 74%, Ge 25%", "motion": "stretches Ge–P antisymmetrically"}, {"frequency_cm-1": 317, "symmetry": "E", "relative_intensity": null, "raman_active": true, "kinetic_energy": "P 98%", "motion": "stretches Ge–P symmetrically"}, {"frequency_cm-1": 319, "symmetry": "T1", "relative_intensity": null, "raman_active": false, "kinetic_energy": "P 89%", "motion": "stretches Ge–P"}, {"frequency_cm-1": 323, "symmetry": "A1", "relative_intensity": null, "raman_active": true, "kinetic_energy": "P 99%", "motion": "stretches Ge–P symmetrically"}, {"frequency_cm-1": 324, "symmetry": "A2", "relative_intensity": null, "raman_active": false, "kinetic_energy": "P 97%", "motion": "stretches Ge–P"}, {"frequency_cm-1": 326, "symmetry": "T1", "relative_intensity": null, "raman_active": false, "kinetic_energy": "P 80%, Ge 19%", "motion": "stretches Ge–P"}]}, "ground_state": {"method": "r²SCAN+rVV10", "program": "dft", "energy_above_hull_meV_per_atom": 0, "magnetic_order": "none"}, "notes_on_the_results": {"notes": ["The Born charges, as means over directions and each element's atoms, are 2.69 for Ba, 2.05 for Ge and −3.20 for P. A line's dipole needn't follow from the mean Born charges, since their principal values run from 2.30 to 3.31 for Ba and from −4.06 to −2.69 for P. A flat surface's strongest phonon polariton, at which the permittivity is −1, lies at 330 cm⁻¹, and most of its motion is that of lines of higher frequency than the one at 132 cm⁻¹."]}, "run_times": {"this_property": ["r²SCAN+rVV10 finite-difference Γ-point phonons with their ground state (72 atoms, 3×3×3 k-mesh): 40 min on 16 vCPUs (Intel Xeon).", "r²SCAN DFPT permittivity and Born charges with their ground state (72 atoms, 3×3×3 k-mesh, further k-points of its own for the field's response): 2.0 min on 16 vCPUs (AMD EPYC).", "Together these used 11 vCPU-hours."]}}